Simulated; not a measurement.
{"formula": "C18H28MnN6O2S2", "space_group": "P-1", "property": "band gap", "method": {"name": "HSE06, without phonons or spin–orbit coupling", "program": "dft", "known_error": "In our tests on eight chalcogenides of divalent manganese, HSE06 missed the measured gap by 0.3 eV on average, and was about 1 eV too narrow in the one oxide."}, "notes": ["The least direct gap is taken within one spin.", "HSE06's band edges were sought on its k-mesh, at points where the ground state's bands lie at or near their edges, and where its own levels pointed to a narrower gap. So a place that symmetry doesn't fix is usually taken from those bands, and is only rough.", "Excitations within a partly filled d shell can absorb light far below this gap.", "Coordinates of k are in the reciprocal axes of the conventional cell.", "The remaining notes are on the crystal's structure and ground state.", "r²SCAN+rVV10 can choose the wrong magnetic order, or give one to a crystal that really has none."], "caution": "The crystal's structure or ground state is in some doubt; see the notes after the results.", "values": {"band_gap_eV": 3.96, "gap_type": "between opposite spins", "valence_top_at": "zone-boundary point k = (0, 0.5, 0.5)", "conduction_bottom_at": "zone-boundary point k = (0, 0.5, 0.5)", "least_direct_gap_eV": 4.17, "least_direct_gap_at": "near k = (0.5, 0.07, 0.32)"}, "structure": {"cell": {"a": 6.968, "b": 8.24, "c": 10.097, "alpha": 75.68, "beta": 84.12, "gamma": 77.88}, "sites": [["N", "2i", 0.0862, 0.2135, 0.8402], ["N", "2i", 0.1334, 0.0751, 0.1519], ["N", "2i", 0.2279, 0.63, 0.5422], ["H", "2i", -0.0031, 0.3803, 0.9659], ["H", "2i", 0.0059, 0.8437, 0.5587], ["H", "2i", 0.0694, 0.6335, 0.7984], ["H", "2i", 0.1812, 0.0724, 0.695], ["H", "2i", 0.18, 0.5748, 0.3555], ["H", "2i", 0.2391, 0.8881, 0.4859], ["H", "2i", 0.274, 0.3048, 0.5164], ["H", "2i", 0.2063, 0.8065, 0.6637], ["H", "2i", 0.3238, 0.7323, 0.3439], ["H", "2i", 0.3516, 0.6343, 0.1313], ["H", "2i", 0.3584, 0.8507, 0.8697], ["H", "2i", 0.4256, 0.5137, 0.4048], ["H", "2i", 0.4797, 0.807, 0.1044], ["H", "2i", 0.4528, 0.3487, 0.9957], ["Mn", "1a", 0, 0, 0], ["C", "2i", 0.0593, 0.3701, 0.8647], ["C", "2i", 0.1018, 0.5117, 0.7705], ["C", "2i", 0.1628, 0.1981, 0.7153], ["C", "2i", 0.1655, 0.8013, 0.5637], ["C", "2i", 0.183, 0.4953, 0.639], ["C", "2i", 0.2147, 0.33, 0.6143], ["C", "2i", 0.2507, 0.1067, 0.2128], ["C", "2i", 0.2924, 0.611, 0.4044], ["C", "2i", 0.4243, 0.7233, 0.0548], ["O", "2i", 0.2836, 0.8198, 0.9568], ["S", "2i", 0.4088, 0.15, 0.3004]], "relaxed_in": "r²SCAN+rVV10", "starting_structure": "a measured one from the Crystallography Open Database"}, "ground_state": {"method": "r²SCAN+rVV10", "program": "dft", "energy_above_hull_meV_per_atom": 181, "band_gap_eV": 2.29, "magnetic_order": "ferromagnetic", "kind_of_order_is_decided_in_this_method": false}, "notes_on_the_results": {"notes": ["The valence top is in the majority spin, and the conduction bottom in the other.", "The remaining notes are on the crystal's structure and ground state.", "Its volume ends 6% smaller than in the measured structure from which it began. The calculation leaves out thermal and zero-point expansion.", "The magnetic order is undecided, since the lowest states are too close to rank with confidence."]}, "run_times": {"this_property": ["HSE06 single point with band energies (57 atoms, 18 k-points, bands at 9 k-points, spin-polarised): 49 s on 32 vCPUs (AMD EPYC)."]}}